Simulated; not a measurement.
{"formula": "PrMgGa", "space_group": "P-62m", "property": "electric field gradients and quadrupole couplings", "method": {"name": "r²SCAN", "program": "our DFT code", "known_error": "In our tests on 74 crystals, 83 quadrupole couplings of various elements lay typically 10% from the measured ones, and within 25% four times in five, though small ones can be far off."}, "notes": ["The gradients are for atoms at rest. Vzz is the tensor's principal value of largest size. A coupling is the size of eQVzz/h, for the isotope's tabulated quadrupole moment Q (Stone, IAEA, INDC(NDS)-0833, 2021). A site's number counts its element's sites in the structure's order.", "In our tests on five metals of lanthanides with 4f in the core, each relaxed in both codes, our DFT code's and VASP's gradients at atoms other than the lanthanide and Pt differed by up to a quarter, and small ones and their asymmetries by more.", "Any hyperfine field from the 4f moments of Pr is left out.", "The remaining notes are on the crystal's structure and ground state.", "Pr is calculated as trivalent, with its 4f electrons held in the core, so their moment and levels are left out. Its PAW file is pslibrary's, regenerated with an added f projector that was set by agreement with VASP."], "caution": "Some of these results are doubtful; see the notes after them.", "structure": {"cell": {"a": 7.504, "c": 4.558}, "sites": [["Pr", "3f", 0.4224, 0, 0], ["Mg", "3g", 0.7583, 0, 0.5], ["Ga", "1a", 0, 0, 0], ["Ga", "2d", "1/3", "2/3", 0.5]], "relaxed_in": "r²SCAN", "starting_structure": "a measured one from the Crystallography Open Database"}, "values": {"sites": {"Pr": {"Vzz_1e21_V_per_m2": null}, "Mg": {"Vzz_1e21_V_per_m2": -0.47, "asymmetry": 0.43, "isotope": "25Mg", "quadrupole_coupling_size_MHz": 2.25, "highest_NQR_line_MHz": 0.653}, "Ga1": {"Vzz_1e21_V_per_m2": -0.87, "asymmetry": 0.0, "Vzz_axis": "along c", "isotope": "69Ga", "quadrupole_coupling_size_MHz": 3.6, "highest_NQR_line_MHz": 1.8}, "Ga2": {"Vzz_1e21_V_per_m2": -4.57, "asymmetry": 0.0, "Vzz_axis": "along c", "isotope": "69Ga", "quadrupole_coupling_size_MHz": 18.9, "highest_NQR_line_MHz": 9.44}}}, "ground_state": {"method": "r²SCAN", "program": "our DFT code", "energy_above_hull_meV_per_atom": 0, "magnetic_order_without_4f_moments": "none"}, "notes_on_the_results": {"notes": ["In 10²¹ V/m², Vzz comes out as +11.9 (asymmetry 0.78) at Pr. That isn't given as a value, since the 4f electrons are frozen as a round shell, which leaves out their own gradient.", "By Löwdin's projections, Ga1's p orbital along the axis of Vzz holds 1.22 electrons, and the two across it 1.05 each on average; Ga2's p orbital along the axis of Vzz holds 0.96 electrons, and the two across it 1.00 each on average. These counts move charge from anions to cations, so they compare only between sites with like neighbours, and to about 0.03 electron. In our tests an imbalance of under 0.2 electron followed the gradient poorly.", "At Mg, a coarser mesh of k-points may change the gradient by up to a quarter, or by 0.04 × 10²¹ V/m² where it is small.", "The remaining notes are on the crystal's structure and ground state.", "Learned potentials relaxed some other structures of this formula and put them higher, and DFT didn't calculate them, so one may still be lower."]}, "run_times": {"this_property": ["Our DFT code, r²SCAN single point with electric field gradients (9 atoms, 2,178 k-points): 21 s on 16 vCPUs (AMD EPYC).", "Our DFT code, r²SCAN single point with electric field gradients (9 atoms, 1,134 k-points): 38 s on 4 vCPUs (AMD EPYC).", "Our DFT code, r²SCAN single point (9 atoms, 539 k-points): 37 s on 4 vCPUs (AMD EPYC).", "Together these used 11 vCPU-minutes."]}}